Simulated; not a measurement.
{"formula": "MgHg2S3", "space_group": "Cmc2_1", "property": "point defect", "of": {"defect": "Hg on Mg's site"}, "method": {"name": "r²SCAN+rVV10 supercell at one k-point, searched from several starting structures in PBEsol, corrected for its size, and set against HSE06's band edges", "program": "VASP 6.6.1, with our DFT code for the band edges and the permittivity, and pydefect 0.10.1 for the correction"}, "notes": ["Charges from +4 to −2 were calculated, in a supercell of 48 atoms whose images lie 9.8 Å apart. There, at one mean-value k-point, away from Γ, VASP relaxed 23 defect structures with PBEsol, and then, with r²SCAN+rVV10, the best at each charge that the defect held. A relaxation stops, often at its first step in the second functional, once it is predicted to gain under 4 meV more in the first or 8 meV in the second, and that gain is counted. One that runs out of steps may have up to 50 meV left. The size correction (after Kumagai and Oba) uses a static permittivity of 12.3 to 14.3 by axis.", "An electron that might trap itself beside it wasn't sought. Only the nearest neighbours are listed, so longer bonds may be left out.", "The remaining notes are on the crystal's structure and ground state.", "Without spin–orbit coupling, a narrow gap in r²SCAN+rVV10 of a compound of Sb, Te, Hg or Tl can be too wide as well as too narrow."], "caution": "Some of these results are doubtful; see the notes after them.", "structure": {"cell": {"a": 12.297, "b": 7.113, "c": 6.719}, "sites": [["Mg", "4a", 0, 0.1656, 0], ["Hg", "8b", 0.1652, 0.3282, 0.4989], ["S", "4a", 0, 0.1514, 0.3625], ["S", "8b", 0.1608, 0.3306, 0.8799]], "relaxed_in": "r²SCAN+rVV10", "starting_structure": "a calculated one from the Alexandria database"}, "values": {"host_band_gap_eV": 1.75, "stable_charges": [0], "transition_levels": [], "formation_energy_with_fermi_level_at_valence_band_top_eV": {"+3": 0.52, "+2": 0.52, "0": 0.06}, "formation_energy_with_fermi_level_in_mid_gap_eV": 0.06, "growth_for_these_energies": {"favours_the_defect": "most", "chemical_potentials_from_elements_at_0_K_eV": {"Hg": -0.48, "Mg": -3.4}, "in_equilibrium_with": ["the phases into which the crystal would decompose, in its place", "solid HgS from the Materials Project", "solid MgS from the Materials Project"]}}, "ground_state": {"method": "r²SCAN+rVV10", "program": "our DFT code", "energy_above_hull_meV_per_atom": 53, "magnetic_order": "none"}, "notes_on_the_results": {"notes": ["Aligned by the mean electrostatic potential, HSE06's valence-band top lies 0.37 eV below r²SCAN+rVV10's, and its conduction-band bottom 0.25 eV above r²SCAN+rVV10's, whose gap is 1.13 eV with the supercell's settings. These values leave out spin–orbit coupling, which narrows the ground state's gap by 0.03 eV. Unless it is said below, a deep level stays put while those edges move, so its depth changes by that edge's shift.", "The defect is neutral at every Fermi level, with no level in the gap. No positive state was found to be stable in the gap (though the crossing (+3/0) lies only 0.15 eV inside the valence band).", "At a charge of 0, it has 4 S at 2.55 Å, where Mg had 4 S at 2.44 Å.", "At a charge of +2 it or the atoms near it can rearrange, but the best such structure that was found misses being stable by 0.47 eV where it comes nearest: it has 3 S at 2.37 to 2.84 Å, where Mg had 4 S at 2.44 Å (of which 1 S is now 2.93 Å away), and lies 1.2 Å off the site, and one S atom has moved 1.2 Å towards the defect's site, and two S have formed a bond of 2.10 Å.", "These energies put the crystal 53 meV per atom above its competing phases of other formulas, so it is taken as level with them, which narrows the chemical potentials' range or fixes them.", "With the Fermi level at the valence-band top, the formation energy is 1.62 eV at a charge of +4. By these runs that charge is never stable, and in a larger cell the defect may not keep it.", "No growth is in equilibrium with so unstable a crystal. Its own atoms' chemical potentials are on average 0.05 eV higher than those that are used, and one element's may be many times that, which would shift the formation energies, but not the levels."], "on_the_method": {"known_error": "This sort of defect wasn't checked systematically, but donors' levels deeper than 0.1 eV were 0.4 eV from measured ones on average, and anion vacancies' 0.6 eV; formation energies were 0.5 eV off for Schottky and Frenkel pairs, nearly all in halides, and a like calculation of neutral oxygen vacancies was 0.8 eV off."}}, "run_times": {"this_property": ["Our DFT code, r²SCAN single point, 2 runs (12 atoms): 12 s (36 k-points) and 14 s (128 k-points) on 4 vCPUs (AMD EPYC).", "Our DFT code, r²SCAN single point with band energies, 2 runs (12 atoms, 36 k-points): 11 s (bands at 4 k-points) and 29 s (bands at 57 k-points) on 4 vCPUs (AMD EPYC).", "Our DFT code, HSE06 single point (12 atoms, 64 k-points): 79 s on 16 vCPUs (AMD EPYC).", "Our DFT code, r²SCAN single point with band energies (12 atoms, 64 k-points, bands at 4 k-points): 18 s on 4 vCPUs (AMD EPYC).", "Our DFT code, r²SCAN DFPT Γ-point phonons, permittivity and Born charges with their ground state (12 atoms, 96 k-points, 288-point k-mesh for the density and further k-points of its own for the field's response): 2.7 min on 16 vCPUs (AMD EPYC).", "pydefect, finite-size charge corrections, 22 runs: 2 to 3 s each on 4 vCPUs (AMD EPYC), summing to 51 s.", "Its runs, timed or not, include those on the perfect crystal, and any on an element, but not those behind its hull of competing phases."]}}